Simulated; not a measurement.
{"formula": "Hf4Ir7Si6", "space_group": "Im-3m", "property": "electric field gradients and quadrupole couplings", "method": {"name": "r²SCAN", "program": "dft", "known_error": "These runs use's own PAW data, which differ from the ground state's."}, "notes": ["The gradients are for atoms at rest. Vzz is the tensor's principal value of largest size. A coupling is the size of eQVzz/h, for the isotope's tabulated quadrupole moment Q (Stone, IAEA, INDC(NDS)-0833, 2021). A site's number counts its element's sites in the structure's order.", "Spin–orbit coupling is left out, which can move the gradients at and beside Hf and Ir. In our tests it moved some heavy elements' by next to nothing, and Bi's in Bi₂Se₃ by over half."], "caution": "Some of these results are doubtful; see the notes after them.", "structure": {"cell": {"a": 8.032}, "sites": [["Hf", "8c", 0.25, 0.25, 0.25], ["Ir", "2a", 0, 0, 0], ["Ir", "12d", 0.25, 0, 0.5], ["Si", "12e", 0.3193, 0, 0]], "relaxed_in": "r²SCAN", "starting_structure": "a calculated one from the Alexandria database"}, "values": {"sites": {"Hf": {"Vzz_1e21_V_per_m2": 49.5, "asymmetry": 0.0, "isotope": "177Hf", "quadrupole_coupling_size_MHz": 4032, "highest_NQR_line_MHz": 864}, "Ir1": {"Vzz_1e21_V_per_m2": 0.0}, "Ir2": {"Vzz_1e21_V_per_m2": 4.51, "asymmetry": 0.0, "Vzz_axis": "along ⟨100⟩", "isotope": "191Ir", "quadrupole_coupling_size_MHz": 89.0, "highest_NQR_line_MHz": 44.5}, "Si": {"Vzz_1e21_V_per_m2": 0.81, "asymmetry": 0.0}}}, "ground_state": {"method": "r²SCAN", "program": "dft", "energy_above_hull_meV_per_atom": 0, "magnetic_order": "none"}, "notes_on_the_results": {"notes": ["By Löwdin's projections in the DFT code, Ir2's d orbitals hold 8.03 electrons, and dxy + dx²−y² − (dxz + dyz)/2 − dz² is +0.02, with z along the axis of Vzz. These counts move charge from anions to cations, so they compare only between sites with like neighbours, and to about 0.03 electron. A positive imbalance makes Vzz more positive, but uneven p orbitals, which aren't counted, often outweigh it.", "The gradient at Ir2 is less sure than the known error says.", "At Hf and Si, a coarser mesh of k-points may change the gradient by up to a quarter, or by 0.04 × 10²¹ V/m² where it is small."]}, "run_times": {"this_property": ["r²SCAN single point with electric field gradients (17 atoms, 9×9×9 k-mesh): 42 s on 4 vCPUs (Intel Xeon).", "r²SCAN single point with electric field gradients on a coarser k-mesh as a check (17 atoms, 7×7×7 k-mesh): 40 s on 4 vCPUs (Intel Xeon).", "r²SCAN single point (17 atoms, 7×7×7 k-mesh): 26 s on 4 vCPUs (AMD EPYC).", "Together these used 7.2 vCPU-minutes."]}}